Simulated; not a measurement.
{"formula": "Rb2Sc2As2O", "space_group": "I4/mmm", "property": "refractive index and optical absorption", "method": {"name": "r²SCAN+rVV10 by independent particles, moved to HSE06's gap, without excitons, local fields, phonons or spin–orbit coupling", "program": "dft", "known_error": "In our tests on 54 crystals with direct gaps over 1.2 eV, it missed the refractive index measured below the gap by 3% on average, while Abbe numbers were about a quarter too high, and absorption near the edge was often only half the measured."}, "notes": ["Coordinates of k are in the reciprocal axes of the conventional cell."], "caution": "Some of these results are doubtful; see the notes after them.", "structure": {"cell": {"a": 4.37, "c": 17.619}, "sites": [["Rb", "4e", 0, 0, 0.1818], ["Sc", "4c", 0, 0.5, 0], ["As", "4e", 0, 0, 0.3984], ["O", "2a", 0, 0, 0]], "relaxed_in": "r²SCAN+rVV10", "starting_structure": "a calculated one from the Alexandria database"}, "values": {"refractive_index_at_long_wavelengths": 2.93, "electronic_permittivity": 8.61, "refractive_index_at_589_nm": 3.16, "refractive_index_at_589_nm_by_polarisation": {"across c": 2.91, "along c": 3.61}, "birefringence_at_long_wavelengths": 0.355, "birefringence_at_589_nm": 0.703, "abbe_number": null, "onset_of_direct_absorption_at_1_per_μm_eV": 0.84, "onset_above_band_gap_eV": 0.11, "onset_of_direct_absorption_at_10_per_μm_eV": 2.17, "direct_absorption_at_589_nm_per_μm": 6.3, "efficiency_of_an_ideal_solar_cell_0.5_μm_thick_by_direct_absorption_percent": 21.5}, "ground_state": {"method": "r²SCAN+rVV10", "program": "dft", "energy_above_hull_meV_per_atom": 8, "magnetic_order": "none"}, "notes_on_the_results": {"notes": ["Every transition is moved up by 0.51 eV, which makes the least direct gap 0.84 eV, as in HSE06. The band gap in HSE06 is 0.73 eV, and without phonons nothing is absorbed between the two.", "The transition across r²SCAN+rVV10's least direct gap, at the zone-boundary point k = (0, 0, 1), is allowed: its Kane energy 2|p|²/m is 1.15 eV, as a mean over polarisations (1.7 across c and 0.00 along c). That is summed over the 2 transitions within about 0.03 eV of the lowest.", "Some polarisation reaches 1 per μm at 0.84 eV, and at 1.43 eV all of them do, a spread of 0.59 eV. By axis, it is first reached at 0.84 eV across c and 1.43 eV along c.", "Up to 8 eV, the mean ε₂, smoothed by 0.1 eV, has 6 peaks, of which the lowest in energy and the most prominent are 4.1 at 1.0 eV, 7.4 at 3.2 eV, 9.3 at 4.9 eV and 5.5 at 7.2 eV.", "Light of 589 nm lies above the direct gap, so the index there is the real part of a complex one, which we haven't tested and which can change fast with the wavelength. The mean index rises by 0.0565 from 656 to 486 nm, for an Abbe number of 38.4, which doesn't count, since the crystal absorbs at or near those wavelengths.", "Sunlight (AM1.5G) offers 59.2 mA/cm² above the band gap of 0.73 eV, of which a film 500 nm thick on a mirror, with no reflection at its front, absorbs 52.3 by direct transitions. With only the radiative loss of a perfect absorber with that gap, a film's efficiency would be 21.5%. That is as uncertain as the absorption near the edge.", "The shift exceeds the gap that it corrects, so the strength of the absorption near the edge is uncertain.", "Spin–orbit coupling, which is left out, narrows the least direct gap by 0.10 eV, and may move the onsets by as much.", "The onsets share the error of HSE06's gap. In our tests on 27 semiconductors to which it gave under 1 eV, HSE06 missed the measured gap by 0.2 eV on average.", "The remaining notes are on the crystal's structure and ground state.", "The crystal's strongest bonds, judged by their lengths, formed layers before its relaxation, and now form a three-dimensional network.", "In r²SCAN+rVV10, a gap as narrow as this crystal's is often half the real one, or less."]}, "run_times": {"this_property": ["HSE06 single point with band energies, 4 runs (7 atoms, 147 k-points): from 16 s (bands at 2 k-points) to 18 s (bands at 4 k-points) on 16 vCPUs (AMD EPYC), summing to 69 s.", "r²SCAN+rVV10 single point with independent-particle optics (7 atoms, 243 k-points, 80 bands, k·p interpolation between the k-points): 37 s on 4 vCPUs (AMD EPYC).", "r²SCAN+rVV10 single point with independent-particle optics (7 atoms, 243 k-points, 1 k-point for the optics, 20 empty bands): 15 s on 4 vCPUs (AMD EPYC).", "Together these used 22 vCPU-minutes."]}}